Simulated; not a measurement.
{"formula": "Sc8RuGa2", "space_group": "C2/m", "property": "Bader charges", "method": {"name": "r²SCAN, with Bader's analysis of the density", "program": "our DFT code", "known_error": "In our tests on over 100 crystals, our DFT code's and VASP's mean charges of an element differed by 0.01 e in the median, and by about 0.3 e at most, in perchlorates, where our DFT code's match a calculation with all the electrons."}, "notes": ["Sites are numbered by element in the order of the structure's list, and are given only where an element's atoms differ by 0.05 e or more.", "A Bader charge is not an oxidation state: in a salt it's usually smaller, and in an alloy it also counts how the atoms share the space.", "Our own script averages the atoms' charges, and gives any maximum of the density on a bond between two like atoms of a non-metal or metalloid to those atoms.", "Electrons between the atoms, as in an electride, count as an atom's unless the density has a maximum there."], "caution": "The crystal's structure or ground state is in some doubt; see the notes after the results.", "values": {"mean_charges_e": {"Sc": 1.18, "Ru": -4.02, "Ga": -2.71}, "charges_of_unlike_sites_e": {"Sc1": 1.11, "Sc2": 1.23, "Sc3": 1.16, "Sc4": 1.23}, "mean_basin_volumes_Å3": {"Sc": 14.5, "Ru": 42.1, "Ga": 36.7}}, "structure": {"cell": {"a": 16.017, "b": 4.866, "c": 6.464, "beta": 113.22}, "sites": [["Sc", "4i", 0.0975, 0, 0.4267], ["Sc", "4i", 0.1545, 0, 0.9426], ["Sc", "4i", 0.3054, 0, 0.7277], ["Sc", "4i", 0.4849, 0, 0.2206], ["Ru", "2a", 0, 0, 0], ["Ga", "4i", 0.3238, 0, 0.3138]], "relaxed_in": "r²SCAN", "starting_structure": "a calculated one from the Alexandria database"}, "ground_state": {"method": "r²SCAN", "program": "our DFT code", "energy_above_hull_meV_per_atom": 36, "magnetic_order": "ferromagnetic", "kind_of_order_is_decided_in_this_method": false}, "notes_on_the_results": {"notes": ["The remaining notes are on the crystal's structure and ground state.", "The magnetic order is undecided, since the lowest states are too close to rank with confidence. DFT often gives a metal weak moments that the real one lacks, so this one's may not be real."]}, "run_times": {"this_property": ["Our DFT code, r²SCAN single point with Bader charges (11 atoms, 384 k-points, spin-polarised): 55 s on 16 vCPUs (AMD EPYC)."]}}